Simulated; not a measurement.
{"formula": "SrAuSn3", "space_group": "Cmmm", "property": "Bader charges", "method": {"name": "r²SCAN, with Bader's analysis of the density", "program": "our DFT code", "known_error": "In our tests on over 100 crystals, our DFT code's and VASP's mean charges of an element differed by 0.01 e in the median, and by about 0.3 e at most, in perchlorates, where our DFT code's match a calculation with all the electrons."}, "notes": ["Sites are numbered by element in the order of the structure's list, and are given only where an element's atoms differ by 0.05 e or more.", "A Bader charge is not an oxidation state: in a salt it's usually smaller, and in an alloy it also counts how the atoms share the space.", "Our own script averages the atoms' charges, and gives any maximum of the density on a bond between two like atoms of a non-metal or metalloid to those atoms.", "Electrons between the atoms, as in an electride, count as an atom's unless the density has a maximum there.", "The values leave out spin–orbit coupling.", "The remaining notes are on the crystal's structure and ground state.", "r²SCAN puts grey tin, the reference for Sn, about 0.1 eV per atom too far below white tin, the metal (against the real difference in Mehl et al., arXiv:2010.07168). So a metal's formation energy can be about 0.1 eV too high for each Sn atom, as our fit to measured intermetallics also finds, with a wide scatter. That changes its energy above the hull only where elemental Sn is a competing phase."], "structure": {"cell": {"a": 4.706, "b": 25.361, "c": 4.723}, "sites": [["Sr", "4i", 0, 0.1679, 0], ["Au", "4j", 0, 0.3851, 0.5], ["Sn", "4i", 0, 0.4433, 0], ["Sn", "4j", 0, 0.0567, 0.5], ["Sn", "4j", 0, 0.2805, 0.5]], "relaxed_in": "r²SCAN", "starting_structure": "a calculated one from the Alexandria database"}, "values": {"mean_charges_e": {"Sr": 1.42, "Au": -1.1, "Sn": -0.1}, "charges_of_unlike_sites_e": {"Sn1": 0.11, "Sn2": 0.12, "Sn3": -0.54}, "mean_basin_volumes_Å3": {"Sr": 20.9, "Au": 28.7, "Sn": 30.4}}, "ground_state": {"method": "r²SCAN", "program": "our DFT code", "energy_above_hull_meV_per_atom": 49, "magnetic_order": "none"}, "run_times": {"this_property": ["Our DFT code, r²SCAN single point with Bader charges (10 atoms, 432 k-points): 10 s on 16 vCPUs (AMD EPYC)."]}}